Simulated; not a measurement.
{"formula": "Zn2CoF6", "space_group": "R3", "property": "orbital make-up of the electronic states", "method": {"name": "r²SCAN+U (U = 2.3 eV on Co), with Löwdin's projections of the states", "program": "our DFT code", "known_error": "In our tests on eleven compounds of Cr to Ni, VASP's U, which acts on other orbitals than our DFT code's, gave the d states 1 to 9 points more of the valence edge, in one made the lowest empty state another band's, and moved the d states' centre up by up to 0.4 eV and the anion's p down by up to 0.6 in the five where those were compared, while another choice of orbitals often changes a share by 10 to 60% of itself."}, "notes": ["Our DFT code projects the states on free atoms' orbitals, made orthogonal by Löwdin's method, and our own script averages over energy, so counts and shares are approximate.", "A shell's centre is the mean energy of the middle 80% of its filled states, over all its element's atoms, and its marks are the means around their 10% and 90% points. Its count includes its share of the bonds, so a formally empty shell has one too.", "What a shell has below the lowest energy that is counted, as in the 2s bands of N, O and F, is left out, so its count can be short.", "In our tests against measurement (in arXiv:1505.05245 and arXiv:2007.11150), r²SCAN put the d states of Zn and Cd 1.6 to 3.2 eV too high.", "Energies are from the valence-band top, and states are counted down to −12 eV, or −17 for Zn 3d. A shell may have gaps between its marks, so its centre is a mean and needn't be a level. Weight in a distant band can pull a mark far out, and the centre too.", "The U lowers the filled states of the shell that it acts on and raises the empty ones, so these figures depend on its size.", "The shares of the highest filled and the lowest empty state are means over any states that are degenerate with them. Those within 0.3 eV can differ, since a flatter band nearby can outweigh that state.", "The remaining notes are on the crystal's structure and ground state.", "In our tests on five chlorides and bromides, the gap in r²SCAN with a U was up to 1.5 eV too narrow. We have tested no fluoride, whose gap may be several eV too narrow.", "r²SCAN+U can choose the wrong magnetic order, or give one to a crystal that really has none."], "caution": "Some of these results are doubtful; see the notes after them.", "structure": {"cell": {"a": 5.242, "c": 14.018}, "sites": [["Zn", "3a", 0, 0, 0], ["Zn", "3a", 0, 0, 0.2005], ["Co", "3a", 0, 0, 0.5038], ["F", "9b", 0.0005, 0.3474, 0.258], ["F", "9b", 0.0256, 0.6291, 0.7664]], "relaxed_in": "r²SCAN+U (U = 2.3 eV on Co)", "starting_structure": "a calculated one from the Alexandria database"}, "values": {"filled_shells": {"Zn 3d": {"electrons_per_atom": 10.0, "centre_eV": -4.16, "lower_mark_eV": -5.9, "upper_mark_eV": -2.1}, "Co 3d": {"electrons_per_atom": 7.1, "centre_eV": -2.03, "lower_mark_eV": -5.3, "upper_mark_eV": 0.0}, "F 2p": {"electrons_per_atom": 5.8, "centre_eV": -3.88, "lower_mark_eV": -6.1, "upper_mark_eV": -1.8}}, "shares_within_0.3_eV_of_the_valence_band_top_percent": {"Co 3d": 85, "F 2p": 14, "Zn 3d": 1, "the rest": 1}, "shares_within_0.3_eV_of_the_conduction_band_bottom_percent": {"F 2p": 4, "Co 3d": 3, "the rest": 93}, "shares_of_the_highest_filled_state_percent": {"Co 3d": 83, "F 2p": 15, "Zn 3d": 1}, "shares_of_the_lowest_empty_state_percent": {"F 2p": 3, "Co 3d": 1, "the rest": 96}}, "ground_state": {"method": "r²SCAN+U", "program": "our DFT code", "energy_above_hull_meV_per_atom": 72, "magnetic_order": "antiferromagnetic", "kind_of_order_is_decided_in_this_method": false}, "notes_on_the_results": {"notes": ["The rest of the states lies in shells that aren't named, such as most elements' outer s, or in no orbital, as between the atoms. At the conduction-band bottom it is so large that the named shells are a poor description. Most metals' empty p shells aren't projected on, so their neighbours' counts and shares take in part of that weight.", "The remaining notes are on the crystal's structure and ground state.", "The magnetic order is undecided, since the lowest states are too close to rank with confidence.", "The gap depends on the order: in r²SCAN+U and on the same k-points, another state, with a net moment of 3.0 μB per formula unit, has a gap that is 0.08 eV narrower.", "The electrons with a U may settle in several states, and this is the lowest that a search found in this cell."]}, "run_times": {"this_property": ["Our DFT code, r²SCAN+U single point with density of states (18 atoms, 100 k-points, 880-point k-mesh for the density of states, spin-polarised): 4.3 min on 16 vCPUs (AMD EPYC)."]}}